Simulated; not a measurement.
{"formula": "Ti3RuO8", "space_group": "Immm", "property": "phonon spectrum", "method": {"name": "harmonic phonons by finite displacements in r²SCAN", "program": "Our DFT code for the forces and phonopy 4.13 for the interpolation, with our own scripts for the force constants and sums", "known_error": "In our tests of r²SCAN, 11 of 136 crystals with a measured structure had an imaginary mode, and in 7 crystals whose lowest mode was at 20i to 73i cm⁻¹, VASP's lay within 9 cm⁻¹ of it."}, "notes": ["The force constants are from frozen waves at 5 distinct wavevectors, on a superlattice that is at least 10 Å across.", "The electrons are smeared by 0.15 eV, which weakens any anomaly that comes from the Fermi surface.", "The zone's boundary is listed only where a wave doubles the cell.", "The k-points can move a metal's low modes far: in our tests a denser mesh raised one by half in one metal, and made a large imaginary one real in another.", "The spectrum is that of this magnetic state, and weak moments that the real metal lacks could hide an instability.", "The dispersion's lines are in the reciprocal axes of the conventional cell, and run from Γ up to the wave that doubles the primitive cell. A point with * is interpolated, which is least sure for the lowest branches, and can make a real mode imaginary.", "A negative frequency is an imaginary one.", "Wavevectors q are in the reciprocal axes of the conventional cell.", "The remaining notes are on the crystal's structure and ground state.", "Without a U, r²SCAN can turn an insulating oxide or halide with moments into a metal.", "r²SCAN can give a metal moments that are too large, or that the real one lacks, and can choose the wrong order."], "caution": "Some of these results are doubtful; see the notes after them.", "structure": {"cell": {"a": 5.95, "b": 6.478, "c": 6.536}, "sites": [["Ti", "2a", 0, 0, 0], ["Ti", "4f", 0.2461, 0.5, 0], ["Ru", "2b", 0, 0.5, 0.5], ["O", "4g", 0, 0.3064, 0], ["O", "4h", 0, 0.1983, 0.5], ["O", "8m", 0.2426, 0, 0.1994]], "relaxed_in": "r²SCAN", "starting_structure": "an ordered model of a disordered alloy, made by putting other elements into a structure from the Materials Project or the Crystallography Open Database and relaxing it with the learned potential PET-OMat"}, "values": {"has_imaginary_modes": true, "most_imaginary_frequency_cm-1": -92, "most_imaginary_at": "q = (0, 1/2, 1/2)", "highest_frequency_cm-1": 808, "optical_frequencies_at_gamma_cm-1": [-15, 90, 109, 138, 140, 147, 206, 222, 257, 278, 281, 285, 288, 294, 365, 371, 419, 427, 432, 434, 453, 462, 468, 481, 482, 482, 506, 545, 546, 589, 692, 699, 794], "frequencies_at_zone_boundary_cm-1": {"q = (0, 1/2, 1/2)": [-92, 29, 101, 134, 137, 169, 192, 192, 230, 246, 269, 279, 281, 293, 308, 313, 313, 318, 383, 390, 407, 409, 430, 474, 474, 482, 500, 516, 522, 541, 568, 590, 635, 676, 732, 788], "q = (1/2, 0, 1/2)": [-14, 50, 88, 151, 199, 202, 202, 208, 236, 271, 280, 288, 298, 318, 321, 323, 336, 342, 355, 366, 392, 400, 404, 405, 476, 482, 492, 493, 522, 532, 545, 556, 645, 708, 737, 754], "q = (0, 0, 1)": [25, 58, 76, 83, 130, 154, 193, 238, 250, 275, 275, 286, 291, 297, 304, 304, 315, 326, 342, 358, 379, 413, 434, 440, 445, 451, 483, 503, 527, 545, 550, 566, 634, 690, 728, 769], "q = (1/2, 1/2, 0)": [52, 112, 133, 140, 182, 193, 196, 215, 230, 250, 271, 273, 282, 299, 312, 322, 339, 371, 372, 386, 390, 408, 429, 446, 453, 458, 472, 490, 543, 560, 571, 581, 630, 695, 738, 750]}, "dispersion_cm-1": {"(ζ, 0, 0)": {"ζ = 0": [-15, 0, 0, 0, 90, 109, 138, 140, 147, 206, 222, 257, 278, 281, 285, 288, 294, 365, 371, 419, 427, 432, 434, 453, 462, 468, 481, 482, 482, 506, 545, 546, 589, 692, 699, 794], "ζ = 1/2*": [-21, 40, 95, 140, 188, 194, 220, 223, 246, 250, 268, 289, 289, 299, 302, 317, 341, 360, 368, 377, 387, 402, 424, 429, 442, 450, 473, 482, 503, 521, 555, 577, 606, 695, 742, 749], "ζ = 1": [25, 58, 76, 83, 130, 154, 193, 238, 250, 275, 275, 286, 291, 297, 304, 304, 315, 326, 342, 358, 379, 413, 434, 440, 445, 451, 483, 503, 527, 545, 550, 566, 634, 690, 728, 769]}, "(0, ζ, 0)": {"ζ = 0": [-15, 0, 0, 0, 90, 109, 138, 140, 147, 206, 222, 257, 278, 281, 285, 288, 294, 365, 371, 419, 427, 432, 434, 453, 462, 468, 481, 482, 482, 506, 545, 546, 589, 692, 699, 794], "ζ = 5/12*": [-51, 82, 99, 117, 125, 138, 180, 192, 202, 205, 225, 249, 288, 293, 302, 316, 317, 337, 360, 382, 411, 420, 458, 460, 474, 478, 488, 498, 539, 548, 560, 563, 621, 677, 686, 800], "ζ = 1/2*": [-51, 80, 109, 125, 130, 130, 195, 195, 209, 221, 231, 259, 288, 296, 296, 305, 321, 349, 356, 385, 405, 411, 451, 458, 471, 477, 489, 501, 539, 543, 566, 575, 636, 686, 687, 793], "ζ = 1": [25, 58, 76, 83, 130, 154, 193, 238, 250, 275, 275, 286, 291, 297, 304, 304, 315, 326, 342, 358, 379, 413, 434, 440, 445, 451, 483, 503, 527, 545, 550, 566, 634, 690, 728, 769]}, "(0, 0, ζ)": {"ζ = 0": [-15, 0, 0, 0, 90, 109, 138, 140, 147, 206, 222, 257, 278, 281, 285, 288, 294, 365, 371, 419, 427, 432, 434, 453, 462, 468, 481, 482, 482, 506, 545, 546, 589, 692, 699, 794], "ζ = 5/12*": [-39, 32, 76, 94, 143, 164, 171, 187, 201, 212, 267, 280, 282, 287, 288, 299, 334, 352, 362, 388, 416, 424, 425, 446, 451, 455, 473, 511, 520, 533, 547, 572, 611, 693, 693, 800], "ζ = 1/2*": [-37, 38, 68, 94, 151, 177, 179, 203, 217, 230, 263, 274, 284, 288, 289, 302, 338, 359, 362, 377, 411, 418, 425, 448, 449, 453, 470, 515, 523, 529, 552, 567, 629, 695, 696, 796], "ζ = 1": [25, 58, 76, 83, 130, 154, 193, 238, 250, 275, 275, 286, 291, 297, 304, 304, 315, 326, 342, 358, 379, 413, 434, 440, 445, 451, 483, 503, 527, 545, 550, 566, 634, 690, 728, 769]}}, "density_of_states": {"bin_width_cm-1": 50, "percent_of_modes": [1, 4, 6, 8, 8, 10, 11, 8, 9, 10, 8, 6, 2, 2, 3, 3, 0], "percent_imaginary": 0.7}, "mean_frequency_cm-1": null, "zero_point_energy_meV_per_atom": null, "vibrational_entropy_J_per_K_mol_atoms": null, "isochoric_heat_capacity_J_per_K_mol_atoms": null}, "ground_state": {"method": "r²SCAN", "program": "our DFT code", "energy_above_hull_meV_per_atom": 46, "magnetic_order": "antiferromagnetic"}, "notes_on_the_results": {"notes": ["The imaginary modes weren't calculated again with more k-points, although too few can make one where the bands are steep.", "There are imaginary modes at 3 of the 5 wavevectors that were calculated. The lowest calculated mode is 92i cm⁻¹ at q = (0, 1/2, 1/2). It has 93% of its kinetic energy on Ti. Ti moves furthest. So in r²SCAN the crystal would distort at 0 K, but that functional can invent such a mode in a magnetic metal. In our test it gave a stable ferromagnet (hcp Co) a mode of about 250i cm⁻¹ in two codes, where PBEsol has a real one at 266 cm⁻¹.", "The sums over the modes don't count as values, since they need every mode to be real. With every imaginary mode, which is 0.7% of all, taken as a real one of the same size, the sums over the zone give a mean frequency of 371 cm⁻¹, a zero-point energy of 68.9 meV per atom, and at 298 K an entropy of 18.0 and a heat capacity of 18.8 J/(K·mol of atoms). The lowest gap in the spectrum runs from 648 to 673 cm⁻¹.", "It's calculated as a metal, without LO–TO splitting, so if the real crystal has a gap, the top of each band of modes may be too low.", "The forces are those of its calculated antiferromagnetic order at 0 K.", "The remaining notes are on the crystal's structure and ground state.", "The ground state leaves out spin–orbit coupling, which is strong on Ru, and can change or remove the moments, and with them the order and any gap."]}, "run_times": {"this_property": ["Our DFT code, r²SCAN single point, 56 runs (spin-polarised): from 23 s (24 atoms, 384 k-points) to 4.4 min (48 atoms, 192 k-points) on 16 vCPUs (AMD EPYC), summing to 2.6 h.", "phonopy, phonon spectrum and thermal properties from given force constants (12 atoms): 3 s on 4 vCPUs (AMD EPYC).", "phonopy, phonon density of states from given force constants (12 atoms): 2 s on 4 vCPUs (AMD EPYC).", "phonopy, phonon dispersion from given force constants (12 atoms): 2 s on 4 vCPUs (AMD EPYC).", "Together these used 41 vCPU-hours."]}}